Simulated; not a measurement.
{"formula": "C14H9BrOS", "space_group": "P2_1", "property": "relaxed structure and formation energy", "method": {"name": "r²SCAN+rVV10", "program": "dft", "known_error": "On molecular and organic crystals with hydrogen in our tests, none with a Hubbard U, it put 14 formation energies 0.1 eV per atom below their measured enthalpies, and made volumes 5% too small, on average. Its competing phases and elements may have used any of our builds. Put on one zero, their energies agreed within 0.13 meV per atom in nine of ten, but about one magnetic run in fifty ended in another state."}, "notes": ["A learned potential took the relaxation's first steps, and DFT finished it. No distortion of lower symmetry was looked for, except any that an order of spins or orbitals brings, so the crystal may be unstable against one.", "The hull is built from a list of measured and predicted phases of these elements, in the same method. Most of those were relaxed by a learned potential and then loosely by DFT, which in a few left the potential's cell as it was.", "The formation energy leaves out zero-point energy, which matters with so much hydrogen.", "The cohesive energy is relative to free atoms, and not to free molecules.", "An organic compound can lie far above the hull and still keep, since its bonds change only over high barriers.", "The groups are judged by their atoms' distances, and leave out bonds to metals.", "A label such as C1 counts that element's sites, in the structure's order.", "The formation energy is relative to graphite, H₂ molecules, O₂ molecules, orthorhombic S₈ and solid Br₂.", "Our list of phases has no other structure of this formula, so none was compared.", "In a crystal of molecules, the gap in r²SCAN+rVV10 was typically 35 to 45% narrower than by G₀W₀ in our tests."], "values": {"formation_energy_eV_per_atom": -0.022, "energy_above_hull_meV_per_atom": 211, "cohesive_energy_eV_per_atom": 5.27, "band_gap_eV": 3.3, "gap_is_direct": false, "least_direct_gap_eV": 3.41, "density_g_per_cm3": 1.87, "volume_Å3_per_atom": 10.43, "magnetic_order": "none", "covalent_groups_of_non_metals_per_formula_unit": {"C14H9BrOS": 1}, "dimensions_of_bonding": 0, "is_polar": true, "nearest_neighbours_Å": {"C–H": 1.08, "C–O": 1.37, "C–C": 1.38, "C–S": 1.76, "C–Br": 1.9}, "neighbours": {"C1": "2 C at 1.39 and 1.40 Å (121° apart) and 1 S at 1.76 Å", "C2, C4, C5, C10, C12, C13 and C14": "1 H at 1.08 Å and 2 C at 1.38 to 1.40 Å (C–C–C 117 to 122°)", "C3": "1 H at 1.09 Å, 1 O at 1.45 Å, 1 C at 1.55 Å (O–C–C 107°) and 1 S at 1.81 Å", "C6": "1 O at 1.37 Å and 2 C at 1.39 Å", "C7 and C11": "3 C at 1.38 to 1.51 Å", "C8": "2 C at 1.39 Å (122° apart) and 1 Br at 1.90 Å", "C9": "1 H at 1.09 Å and 3 C (1 at 1.50, 1 at 1.51 and 1 at 1.55 Å)", "H1, H2, H3, H4, H5, H6, H7, H8 and H9": "1 C at 1.08 to 1.09 Å", "O": "2 C at 1.37 and 1.45 Å (108° apart)", "S": "2 C at 1.76 and 1.81 Å (93° apart)", "Br": "1 C at 1.90 Å"}, "lowest_mixture_of_other_formulas": [{"formula": "C", "share_of_atoms": 0.481}, {"formula": "CH4", "space_group": "I-43m", "share_of_atoms": 0.288, "formation_energy_eV_per_atom": -0.258, "structure_is_from": "the Materials Project"}, {"formula": "(H3O)Br", "space_group": "R3m", "share_of_atoms": 0.192, "formation_energy_eV_per_atom": -0.827, "structure_is_from": "the Materials Project"}, {"formula": "S", "share_of_atoms": 0.038}], "energy_above_that_mixture_meV_per_atom": 211}, "structure": {"cell": {"a": 5.933, "b": 4.92, "c": 18.597, "beta": 91.83}, "sites": [["C", "2a", 0.0137, 0, 0.3177], ["C", "2a", 0.0303, 0.8043, 0.583], ["C", "2a", 0.0609, 0.2752, 0.8067], ["C", "2a", 0.0996, 0.1159, 0.381], ["C", "2a", 0.1518, 0.7792, 0.9462], ["C", "2a", 0.1538, 0.6099, 0.8867], ["C", "2a", 0.2006, 0.568, 0.7098], ["C", "2a", 0.2419, 0.8731, 0.6114], ["C", "2a", 0.2704, 0.4217, 0.7781], ["C", "2a", 0.3298, 0.758, 0.6744], ["C", "2a", 0.33, 0.6117, 0.839], ["C", "2a", 0.3336, 0.9567, 0.9562], ["C", "2a", 0.4892, 0.4626, 0.0912], ["C", "2a", 0.4895, 0.2868, 0.1501], ["H", "2a", 0.0352, 0.3981, 0.466], ["H", "2a", 0.0148, 0.775, 0.9833], ["H", "2a", 0.0946, 0.0694, 0.8257], ["H", "2a", 0.2661, 0.0641, 0.4023], ["H", "2a", 0.3388, 0.0908, 1.0025], ["H", "2a", 0.3499, 0.285, 0.1864], ["H", "2a", 0.3504, 0.6027, 0.0819], ["H", "2a", 0.4047, 0.2761, 0.7679], ["H", "2a", 0.4962, 0.8143, 0.6951], ["O", "2a", 0.0137, 0.9305, 0.1319], ["S", "2a", 0.1523, 0.7585, 0.2653], ["Br", "2a", 0.4147, 0.136, 0.5623]], "relaxed_in": "r²SCAN+rVV10", "before_relaxation": {"source": "a measured one from the Crystallography Open Database", "space_group": "P2_1", "cell": {"a": 6, "b": 4.981, "c": 18.792, "beta": 91.68}, "sites": [["C", "2a", 0.0087, 0, 0.3177], ["C", "2a", 0.0322, 0.8038, 0.5835], ["C", "2a", 0.0655, 0.2796, 0.805], ["C", "2a", 0.0908, 0.1099, 0.3804], ["C", "2a", 0.1548, 0.7766, 0.9435], ["C", "2a", 0.1557, 0.6079, 0.8838], ["C", "2a", 0.2041, 0.5681, 0.7086], ["C", "2a", 0.2418, 0.8651, 0.612], ["C", "2a", 0.2734, 0.4264, 0.7771], ["C", "2a", 0.3295, 0.7579, 0.6735], ["C", "2a", 0.3307, 0.6149, 0.8375], ["C", "2a", 0.3332, 0.9499, 0.9549], ["C", "2a", 0.4882, 0.458, 0.0919], ["C", "2a", 0.4889, 0.2841, 0.1504], ["H", "2a", 0.0252, 0.3889, 0.4584], ["H", "2a", 0.0349, 0.7724, 0.9753], ["H", "2a", 0.1078, 0.0951, 0.8214], ["H", "2a", 0.2318, 0.0536, 0.3993], ["H", "2a", 0.3347, 0.0655, 0.9951], ["H", "2a", 0.3669, 0.2819, 0.1815], ["H", "2a", 0.3684, 0.5801, 0.0838], ["H", "2a", 0.3979, 0.2974, 0.7692], ["H", "2a", 0.472, 0.8115, 0.6917], ["O", "2a", 0.0104, 0.9373, 0.135], ["S", "2a", 0.1418, 0.7584, 0.266], ["Br", "2a", 0.4115, 0.1308, 0.5622]]}}, "measured": ["Measured at 150 K: a = 6.000 Å, b = 4.981 Å, c = 18.792 Å and β = 91.68° (Nature Communications, 2017; COD 1548405). The relaxed volume is 3.4% smaller. In the measured cell, the relaxed fractional coordinates put every atom but H within 0.08 Å of its measured place, and every H within 0.22 Å. A measured place of H is often rough, above all where it was found with X-rays, which hardly see H and put it too near the atom that it is bonded to."], "notes_on_the_results": {"notes": ["The strongest bonds, judged by their lengths, form separate C₁₄H₉OSBr groups, and the shortest contact between those is H–H at 2.31 Å. Between atoms other than H it is C–O at 3.33 Å.", "No moments survive from a start with parallel spins.", "The band gap is indirect, from a point near k = (0, 0.43, 0) to the zone-boundary point k = (0.5, 0, −0.5). The least direct gap lies at a point near k = (0.5, 0.45, 0.07). Here k is in the reciprocal axes of the conventional cell."]}, "run_times": {"relaxation_and_ground_state": ["The learned potential PET-MAD, first guess at the structure, which DFT may not use (52 atoms): 35 s on 4 vCPUs (AMD EPYC).", "r²SCAN+rVV10 single point (52 atoms, 16 k-points, spin-polarised): 15 s on 16 vCPUs (Intel Xeon).", "r²SCAN+rVV10 relaxation, 2 runs (52 atoms): 32 s (84 k-points, 2 steps) and 39 s (16 k-points, 13 steps) on 16 vCPUs (Intel Xeon).", "r²SCAN+rVV10 single point with band energies, 3 runs (52 atoms, 18 k-points): from 20 s (bands at 34 k-points) to 29 s (bands at 56 k-points) on 16 vCPUs (Intel Xeon), summing to 77 s.", "Together these used 46 vCPU-minutes."]}}